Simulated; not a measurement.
{"title": "COF₂ breaking the Si–O back bond of (*O)₂SiF₂, on α-quartz SiO₂(0001) with 9.7 geminal silanols per nm²", "sort": "cleavage of a back bond", "process": "chemical etching, by neutral molecules or atoms in a vacuum, with no ions, light or solvent", "equation": "(*O)₂SiF₂ + COF₂(g) → (*O)SiF₃ + *OCOF", "notation": "A star marks an atom that is bound to the rest of the solid, a dot a dangling bond, and (g) one molecule or atom in the gas.", "surface": "α-quartz SiO₂(0001) with 9.7 geminal silanols per nm². On the reacting Si atom, F and F took the place of OH and OH.", "molecules": ["COF₂, carbonyl fluoride"], "series": [{"series": "A molecule breaks one of a surface atom's bonds (the proton's relay: none; the surface: α-quartz SiO₂(0001) with 9.7 geminal silanols per nm²; the site: 1; the bond: to *O (a back bond); the atom's end groups: F₂; the atom's bonds to the solid: 2)", "what_changes": "the etchant", "here": "COF₂"}, {"series": "A molecule breaks one of a surface atom's bonds (the etchant: COF₂; the proton's relay: none; the atom's end groups: F₂; the atom's bonds to the solid: 2; the kind of bond: one to the solid)", "what_changes": "the surface and its site", "here": "α-quartz SiO₂(0001) with 9.7 geminal silanols per nm²; site 1; (*O)₂SiF₂; bond to *O (a back bond)"}, {"series": "A molecule breaks one of a surface atom's bonds (the etchant: COF₂; the proton's relay: none; the surface: α-quartz SiO₂(0001) with 9.7 geminal silanols per nm²; the site: 1; the atom's end groups at first: F₂; the kind of bond: one to the solid; the earlier steps' gas: HF)", "what_changes": "the number of earlier steps on that atom", "here": "0, (*O)₂SiF₂, bond to *O (a back bond)"}], "method": {"slab": "The slab was cut from the bulk crystal, with five planes of Si. Its lowest layers are held at the bulk's places, and their cut bonds are capped with OH. Its top was annealed with the learned potential PET-MAD-S 1.6, and r²SCAN+rVV10 then chose among several forms. For this record DFT relaxed all but the 56 held atoms of the slab's 145 (Si₃₅H₂₆O₈₂F₂), in a periodic cell of 12.88 by 12.88 Å at 120° (1.44 nm²) that is 25 Å high. The cell's sides and the held atoms' places were set beforehand, with our DFT code, another plane-wave PAW code.", "dft": "Plane-wave PAW DFT in VASP 6.6.1, with a cutoff of 500 eV, the Γ point alone, Gaussian smearing of 0.01 eV and a dipole correction. Each gas is one molecule in a box, at the same cutoff. The PAW datasets are VASP's C_GW_new, F_GW_new, H_GW, O_GW_new and Si, whose projectors are applied in real space on slabs. Structures were converged on r²SCAN+rVV10's own forces, to 0.03 eV/Å unless a doubt says otherwise, by our optimiser, in which a learned potential only chooses the next point. Each energy is then a single point from a fresh start, with its total moment held at a whole number. Where a closed shell on a slab had orbitals that polarise easily, or a narrow gap, a start with opposed moments was tried too, and a triplet if that won, if the gap was narrow or, in r²SCAN+rVV10, if one atom had filled and empty levels close together. A molecule with a small gap was tried at other total moments. Other methods began from r²SCAN+rVV10's moments, and on a slab kept an open shell's total. The lowest state is given, and that search can miss a lower one. The values in HSE06-D3(BJ), rev-vdW-DF2 and RPBE are such single points on r²SCAN+rVV10's structures, and not those methods' own minima or saddles. RPBE has no dispersion term, so can put a state that dispersion binds, as it does a large adsorbed molecule, far too high. Short launches in RPBE start each run, seed its spins, and print the charges of r²SCAN+rVV10's orbitals, which they then hold still. Their energies and forces, of which VASP can warn, aren't used. HSE06's exact exchange is on VASP's coarser grid (PRECFOCK = Fast), which by an estimate puts about 1% of such cases off by 0.02 to 0.05 eV, or over 10% of a small value.", "search": "Paths were searched with the potential PET-MAD (PET-MAD-S 1.6, learned from r²SCAN without spin), with D3(BJ) added. From 2 choices of reacting atoms it relaxed 222 poses with the bonds half made, tried to climb from 28 of them to saddles, and drove the bonds from 16 other starts, and found 42 paths, repeats included. 4 of the lowest paths were then tried in DFT. The record gives one that runs downhill from the gas if there is one, and otherwise the lowest, preferring those without side reactions. Each saddle has a negative curvature in DFT, and was followed down on both sides. A lower path, or another reaction altogether, may exist. Any barrier between the gas and the path's start wasn't searched for in DFT. Beside those counts, a second search from 40 new starts, with another learned potential, offered DFT one further path. The lowest product was also sought by a second search, from new starts.", "clusters": "A value “on a cluster” is the slab's in HSE06-D3(BJ), plus the named method's less HSE06-D3(BJ)'s on CH4F4O3Si2, which is cut from each structure around the reacting atoms, with H on its 4 cut bonds. A gas is its own cluster. Those runs are PySCF's, all-electron and scalar-relativistic (X2C), with density fitting and no counterpoise correction. The functionals are in x2c-TZVPPall with added diffuse functions, and the VV10 and rVV10 terms are evaluated on densities that were converged without them. CCSD(T) is on restricted Hartree–Fock orbitals in x2c-TZVPPall, with a frozen core, and without the empty natural orbitals that MP2 and HSE06 hardly fill. MP2 adds those orbitals and the step to x2c-QZVPPall with diffuse functions, without extrapolating. Whatever the cluster leaves out, such as most of a molecule's binding by dispersion, stays the hybrid's. As a test of the cut, the change from r²SCAN+rVV10 to HSE06-D3(BJ) in the barrier differs by 0.06 eV between cluster and slab, or 2% of that value. In six steps of deposition, ωB97M-V's values on a cluster lay a mean 0.07 eV (6%) from its values on the whole slab in our DFT code, mostly binding more, and 0.19 eV (25%) for one adsorption.", "zero_point_terms": "They are harmonic, from the vibrations of 10 atoms at and around the reacting bonds, with all the others held. DFT's are from central differences of 0.03 Å, which soften the turning of an X–H, so that a free H₂'s or HF's reads up to about 200i cm⁻¹. "}, "known_errors": ["Where 17 saddles from the same search were set against experiments, mostly for small molecules on silicon and metals, r²SCAN+rVV10's energy from the gas was off by 0.38 eV on average (70% of their mean size), and too low in 16. Against seven measured activation energies of eliminations from silanes, halodisilanes and germanes in the gas, r²SCAN+rVV10 with zero-point terms was off by 0.18 eV on average (8%), and missed our mark on the changes between like reactions (0.28 eV off, or about 100% of their mean size). On those molecules ωB97M-V (7%) and CCSD(T) (5%) met our marks. The highest step of one atom's removal didn't predict the measured activation energies of eight whole etches of Si and SiO₂, and missed our mark. Three of those, all by halogens or their atoms, had a stage for which no path to a stable product was found, and the other five were off by 0.8 eV on average (about 80%). These checks, and any counts of repeated searches, are from calculations in our DFT code, another code. The quickest 26 of 28 steps that were searched afresh in both codes had the same sort of outcome, though in one a search found only a part of the path. Their r²SCAN+rVV10 barriers and other energies differed by a mean 0.018 eV (under 2%), and by at most 0.05 eV but for two reaction energies (0.13 and 0.28 eV), whose searches probably found different products. The other 2 weren't compared.", "In a random 44 steps with a whole barrier, a harder search from another seed moved that by a mean 0.04 eV (3%), and lowered no highest saddle by over 0.05 eV, but in two it found only a barrier 0.3 or 0.5 eV (5 or 48%) higher. Of eight with a partial or stray path, it lowered one by 1.05 eV (75% of those barriers' mean). Of 11 with no barrier, it gave a saddle in one. ", "Energies are electronic ones, extrapolated to no smearing, with no zero-point, thermal or entropy terms and no spin–orbit coupling. They hold for this slab and coverage, and the slab's size wasn't varied for this case."], "reacting_bonds": {"mechanism_searched": "The reacting Si atom gains F, and the O atom from which it parts gains COF.", "site_and_mechanism": "directly", "bonds_to_form": ["Si85–F148", "O77–C146"], "bonds_to_break": ["F148–C146", "Si85–O77"]}, "outcome": "Two saddles were found on the path.", "values": [{"quantity": "barrier", "definition": "The energy of saddle 1 less that of the adsorbed complex. It's the path's largest rise from a minimum to a later saddle. The path itself starts 0.31 eV above the latter, and no barrier between those two was calculated.", "eV": {"r²SCAN+rVV10": 2.53, "CCSD(T) on a cluster": 2.92, "HSE06-D3(BJ)": 2.78, "rev-vdW-DF2": 2.63, "RPBE": 3.45, "ωB97M-V on a cluster": 2.75}, "agreement": "The slab's 3 methods with dispersion span 0.25 eV, or 10% of r²SCAN+rVV10's value.", "zero_point_term_to_add_eV": {"r²SCAN+rVV10": 0.01}}, {"quantity": "saddle's energy from the gas", "definition": "The energy of saddle 1 less that of the reactants apart. It's negative where the saddle lies below the gas's level.", "eV": {"r²SCAN+rVV10": 2.08, "CCSD(T) on a cluster": 2.56, "HSE06-D3(BJ)": 2.41, "rev-vdW-DF2": 2.28, "RPBE": 3.49, "ωB97M-V on a cluster": 2.39}, "agreement": "The slab's 3 methods with dispersion agree on the sign, and span 0.33 eV, or 16% of r²SCAN+rVV10's value. RPBE, without dispersion, has the same sign as r²SCAN+rVV10.", "zero_point_term_to_add_eV": {"r²SCAN+rVV10": 0.04}}, {"quantity": "reverse barrier", "definition": "The energy of saddle 1 less that of the path's end. It's the largest such rise on the way back from the path's end.", "eV": {"r²SCAN+rVV10": 1.55, "CCSD(T) on a cluster": 1.79, "HSE06-D3(BJ)": 1.58, "rev-vdW-DF2": 1.48, "RPBE": 1.71, "ωB97M-V on a cluster": 1.64}, "agreement": "The slab's 3 methods with dispersion span 0.10 eV, or 6% of r²SCAN+rVV10's value.", "zero_point_term_to_add_eV": {"r²SCAN+rVV10": -0.02}}, {"quantity": "largest rise", "definition": "Each method's own largest rise from one state to a later one, between the reactants and the products, among the states that it calculated. In r²SCAN+rVV10 it's from the adsorbed complex to saddle 1.", "eV": {"r²SCAN+rVV10": 2.53, "CCSD(T) on a cluster": 2.92, "HSE06-D3(BJ)": 2.78, "rev-vdW-DF2": 2.63, "RPBE": 3.49, "ωB97M-V on a cluster": 2.75}, "agreement": "The slab's 3 methods with dispersion span 0.25 eV, or 10% of r²SCAN+rVV10's value.", "zero_point_term_to_add_eV": {"r²SCAN+rVV10": 0.01}}, {"quantity": "adsorption energy", "definition": "The energy of the adsorbed complex less that of the reactants apart. It's negative where the gas binds, before it reacts. Only places near the reacting sites were searched.", "eV": {"r²SCAN+rVV10": -0.45, "CCSD(T) on a cluster": -0.37, "HSE06-D3(BJ)": -0.37, "rev-vdW-DF2": -0.35, "RPBE": 0.03, "ωB97M-V on a cluster": -0.36}, "agreement": "The slab's 3 methods with dispersion agree on the sign, and span 0.10 eV, or 22% of r²SCAN+rVV10's value.", "zero_point_term_to_add_eV": {"r²SCAN+rVV10": 0.03}}, {"quantity": "reaction energy", "definition": "The energy of the path's end less that of the reactants apart. It's negative where the step releases energy. The product is the minimum in which this path ends, and may not be the lowest.", "eV": {"r²SCAN+rVV10": 0.52, "CCSD(T) on a cluster": 0.76, "HSE06-D3(BJ)": 0.83, "rev-vdW-DF2": 0.79, "RPBE": 1.78, "ωB97M-V on a cluster": 0.75}, "agreement": "The slab's 3 methods with dispersion agree on the sign, and span 0.31 eV, or 60% of r²SCAN+rVV10's value. RPBE, without dispersion, has the same sign as r²SCAN+rVV10.", "zero_point_term_to_add_eV": {"r²SCAN+rVV10": 0.06}}, {"quantity": "reaction energy to the lowest product found", "definition": "The same equation's energy, to the lowest product of a separate search over sites and conformers, which a learned potential proposed and DFT relaxed. No path to that product was calculated. This case's series take this value. Its route or site: directly. In it O78 is bonded to C146 and Si66; Si85 is bonded to F145, F148, F144, O77 and O136; C146 is bonded to O147, O78 and F149; F148 is bonded to Si85. The lowest product also has Si85–O136 formed, which its energy includes.", "eV": {"r²SCAN+rVV10": 0.17, "HSE06-D3(BJ)": 0.52, "rev-vdW-DF2": 0.41, "RPBE": 1.46}, "agreement": "The slab's 3 methods with dispersion agree on the sign, and span 0.35 eV, or 206% of r²SCAN+rVV10's value. RPBE, without dispersion, has the same sign as r²SCAN+rVV10."}], "rate_constants": {"about": "log₁₀ of rates in s⁻¹ over one saddle at one site, by harmonic transition-state theory. Each takes its method's energies, and r²SCAN+rVV10's quantum vibrations of the atoms that the zero-point terms cover, with those under 50 cm⁻¹ raised to that. The spread is that of the methods with dispersion. It isn't the whole error, since tunnelling, other paths, anharmonic motion and the other atoms' entropy are left out. None is given where a barrier is too low for the theory, or from a molecule that the method binds by under 3kT. They haven't been checked against measurements, and aren't rates of growth or etching.", "tables": [{"of": "From the gas over saddle 1. It's for a free site and an ideal gas at 1 Torr, and holds while adsorbed molecules mostly desorb again. None is given where they would mostly fill the site.", "rates": [{"celsius": 25, "log10_per_second": {"r²SCAN+rVV10": -36.5, "CCSD(T) on a cluster": -44.6, "HSE06-D3(BJ)": -42.1, "rev-vdW-DF2": -39.9, "RPBE": -60.3, "ωB97M-V on a cluster": -41.7}, "spread_in_decades": 8.1}, {"celsius": 250, "log10_per_second": {"r²SCAN+rVV10": -21.0, "CCSD(T) on a cluster": -25.6, "HSE06-D3(BJ)": -24.2, "rev-vdW-DF2": -23.0, "RPBE": -34.6, "ωB97M-V on a cluster": -24.0}, "spread_in_decades": 4.6}, {"celsius": 600, "log10_per_second": {"r²SCAN+rVV10": -12.6, "CCSD(T) on a cluster": -15.4, "HSE06-D3(BJ)": -14.6, "rev-vdW-DF2": -13.8, "RPBE": -20.8, "ωB97M-V on a cluster": -14.4}, "spread_in_decades": 2.8}]}, {"of": "From the adsorbed complex over saddle 1. The molecule can desorb instead, so this doesn't rank gases by how readily they react.", "rates": [{"celsius": 25, "log10_per_second": {"r²SCAN+rVV10": -32.2, "CCSD(T) on a cluster": -39.0, "HSE06-D3(BJ)": -36.5, "rev-vdW-DF2": -34.0, "RPBE": null, "ωB97M-V on a cluster": -36.0}, "spread_in_decades": 6.8}, {"celsius": 250, "log10_per_second": {"r²SCAN+rVV10": -14.0, "CCSD(T) on a cluster": -17.9, "HSE06-D3(BJ)": -16.4, "rev-vdW-DF2": -15.0, "RPBE": null, "ωB97M-V on a cluster": -16.2}, "spread_in_decades": 3.9}, {"celsius": 600, "log10_per_second": {"r²SCAN+rVV10": -4.4, "CCSD(T) on a cluster": -6.7, "HSE06-D3(BJ)": -5.8, "rev-vdW-DF2": -5.0, "RPBE": null, "ωB97M-V on a cluster": -5.7}, "spread_in_decades": 2.3}]}, {"of": "Backwards from the path's end over saddle 1.", "rates": [{"celsius": 25, "log10_per_second": {"r²SCAN+rVV10": -13.8, "CCSD(T) on a cluster": -17.9, "HSE06-D3(BJ)": -14.2, "rev-vdW-DF2": -12.6, "RPBE": -16.4, "ωB97M-V on a cluster": -15.3}, "spread_in_decades": 5.3}, {"celsius": 250, "log10_per_second": {"r²SCAN+rVV10": -2.7, "CCSD(T) on a cluster": -5.0, "HSE06-D3(BJ)": -2.9, "rev-vdW-DF2": -2.0, "RPBE": -4.2, "ωB97M-V on a cluster": -3.5}, "spread_in_decades": 3.0}, {"celsius": 600, "log10_per_second": {"r²SCAN+rVV10": 3.2, "CCSD(T) on a cluster": 1.8, "HSE06-D3(BJ)": 3.1, "rev-vdW-DF2": 3.6, "RPBE": 2.3, "ωB97M-V on a cluster": 2.7}, "spread_in_decades": 1.8}]}]}, "notes": ["Where two minima follow each other on the path, the saddle between them wasn't located. They can differ in conformation or in bonding."], "states": {"about": "All of these are r²SCAN+rVV10's, unless a key names another method. An atom's number is its place in the cell, and a bonded neighbour is any atom within about 1.3 times the sum of the covalent radii, which at a saddle can be a mere contact. Energies count from the surface before the step, with any arriving gas far away. An imaginary wavenumber is from DFT's curvature along a direction that the optimiser's model gave, so its size is roughly a lower limit. Stiff vibrations are the harmonic ones above 1300 cm⁻¹, of the atoms around the reacting bonds alone. A slab's gap and edges are those of the whole thin slab at its k-points, surface states and underside included, so they aren't the material's own. Where a molecule has no bound empty level, its LUMO is a state of its box. The dipole is the whole cell's, and is positive where its positive end is on top. Bader's charges are from VASP's smooth valence density, in basins that critic2 found, and in tests lay up to 0.23 e from those of our DFT code (about 6% of Si's, and 10% of H's). ", "in_order": [{"state": "the surface before the step", "is": "a minimum", "lengths_Å": {"Si85–O77": 1.6}, "bonded_neighbours_Å": {"O77": "Si85 1.60, Si70 1.63", "Si85": "F145 1.58, F144 1.58, O77 1.60, O78 1.60"}, "bader_charges_e": {"O77": -1.62, "Si85": 3.27}, "gap_eV": {"r²SCAN+rVV10": 6.22, "HSE06-D3(BJ)": 7.41}, "band_edges_from_the_vacuum_eV": {"r²SCAN+rVV10": {"highest_filled": -8.17, "lowest_empty": -1.95}, "HSE06-D3(BJ)": {"highest_filled": -9.11, "lowest_empty": -1.7}}, "dipole_e_Å": -0.09, "angles_deg": {"Si85–O77–Si70": 141}}, {"state": "the arriving gas", "is": "a molecule of COF₂", "lengths_Å": {"F148–C146": 1.32}, "stiff_vibrations_per_cm": [1967], "bonded_neighbours_Å": {"C146": "O147 1.17, F148 1.32, F149 1.32", "F148": "C146 1.32"}, "bader_charges_e": {"C146": 2.46, "F148": -0.65}, "homo_lumo_gap_eV": {"r²SCAN+rVV10": 7.49, "HSE06-D3(BJ)": 9.05}}, {"state": "the adsorbed complex", "is": "a minimum off the path, the lowest that was found with the gas whole, which may lie at another site", "energy_eV": -0.45, "lengths_Å": {"F148–C146": 1.31, "O147–H138": 2.03, "C146–O136": 2.81}, "stiff_vibrations_per_cm": [1920], "bonded_neighbours_Å": {"O136": "H142 0.98, Si90 1.61", "H138": "O132 0.97", "C146": "O147 1.18, F149 1.31, F148 1.31", "O147": "C146 1.18", "F148": "C146 1.31"}, "bader_charges_e": {"O136": -1.52, "H138": 0.69, "C146": 2.48, "O147": -1.19, "F148": -0.65, "sum over the atoms from the gas": 0.0}, "gap_eV": {"r²SCAN+rVV10": 6.21, "HSE06-D3(BJ)": 7.41}, "dipole_e_Å": 0.05}, {"state": "the path's start", "is": "a minimum", "energy_eV": -0.15, "lengths_Å": {"Si85–F148": 7.27, "O77–C146": 6.28, "F148–C146": 1.31, "Si85–O77": 1.6}}, {"state": "saddle 1", "is": "a saddle", "energy_eV": 2.08, "lengths_Å": {"Si85–F148": 3.43, "O77–C146": 1.95, "F148–C146": 1.27, "Si85–O77": 1.84}, "angles_deg": {"C146–F148–Si85": 31, "O77–Si85–F148": 50, "F148–C146–O77": 109, "Si85–O77–C146": 80}, "imaginary_wavenumber_per_cm": 235, "stiff_vibrations_per_cm": [1391, 1557], "bonded_neighbours_Å": {"O77": "Si70 1.69, Si85 1.84", "Si85": "O78 1.59, O147 1.72, O77 1.84, F145 1.61, F144 1.65", "C146": "O147 1.27, F148 1.27, F149 1.29", "F148": "C146 1.27"}, "bader_charges_e": {"O77": -1.45, "Si85": 3.28, "C146": 2.47, "F148": -0.64, "sum over the atoms from the gas": -0.17}, "gap_eV": {"r²SCAN+rVV10": 4.72, "HSE06-D3(BJ)": 6.06}, "dipole_e_Å": 0.04, "other_bonds_since_the_reactants": "Si85–O147 formed"}, {"state": "intermediate 1", "is": "a minimum", "energy_eV": 0.67, "lengths_Å": {"Si85–F148": 2.87, "O77–C146": 1.36, "F148–C146": 1.35, "Si85–O77": 3.11}, "other_bonds_since_the_reactants": "Si85–O147 formed"}, {"state": "intermediate 2", "is": "a minimum", "energy_eV": 0.68, "lengths_Å": {"Si85–F148": 2.79, "O77–C146": 1.35, "F148–C146": 1.35, "Si85–O77": 3.15}, "other_bonds_since_the_reactants": "Si85–O147 formed"}, {"state": "saddle 2", "is": "a saddle", "energy_eV": 1.53, "lengths_Å": {"Si85–F148": 1.75, "O77–C146": 1.29, "F148–C146": 1.86, "Si85–O77": 3.08}, "angles_deg": {"C146–F148–Si85": 84, "O77–Si85–F148": 53, "F148–C146–O77": 102, "Si85–O77–C146": 48}, "stiff_vibrations_per_cm": [1412, 1498], "bonded_neighbours_Å": {"O77": "C146 1.29, Si70 1.69", "Si85": "F144 1.59, F145 1.64, F148 1.75, O78 1.61, O147 1.77, C146 2.42", "C146": "O147 1.28, O77 1.29, F149 1.29, Si85 2.42", "F148": "Si85 1.75"}, "bader_charges_e": {"O77": -1.39, "Si85": 3.29, "C146": 2.46, "F148": -0.75, "sum over the atoms from the gas": -0.3}, "gap_eV": {"r²SCAN+rVV10": 4.97, "HSE06-D3(BJ)": 6.32}, "dipole_e_Å": -0.35, "other_bonds_since_the_reactants": "Si85–O147 formed"}, {"state": "the path's end", "is": "a minimum", "energy_eV": 0.52, "lengths_Å": {"Si85–F148": 1.56, "O77–C146": 1.32, "F148–C146": 2.86, "Si85–O77": 3.83}, "stiff_vibrations_per_cm": [1311, 1823], "bonded_neighbours_Å": {"O77": "C146 1.32, Si70 1.66", "Si85": "F148 1.56, F144 1.58, F145 1.58, O78 1.61", "C146": "O147 1.20, O77 1.32, F149 1.31", "F148": "Si85 1.56"}, "bader_charges_e": {"O77": -1.4, "Si85": 3.28, "C146": 2.42, "F148": -0.82, "sum over the atoms from the gas": -0.27}, "gap_eV": {"r²SCAN+rVV10": 6.18, "HSE06-D3(BJ)": 7.37}, "dipole_e_Å": -0.23}]}, "structures": {"about": "Positions in Å of the reacting groups and the atoms that hold them, with the vacuum along +z. The minima and saddles are r²SCAN+rVV10's. The slab is periodic in its plane, so two bonded atoms may be printed a cell apart.", "the path's start": "Si70 -5.98 9.02 12.51; O77 -4.98 10.18 13.06; O78 -2.68 11.25 13.76; Si85 -3.95 10.42 14.25; F144 -4.62 11.05 15.52; F145 -3.36 9.03 14.79; C146 -7.89 13.60 17.46; O147 -6.98 14.02 16.84; F148 -8.93 14.29 17.87; F149 -8.01 12.37 17.89", "saddle 1": "Si70 -6.00 9.04 12.72; O77 -5.22 10.17 13.69; O78 -2.74 10.80 13.41; Si85 -3.56 9.88 14.43; F144 -2.32 9.55 15.47; F145 -3.77 8.31 14.17; C146 -5.58 10.61 15.56; O147 -4.34 10.61 15.78; F148 -6.20 11.72 15.60; F149 -6.28 9.61 15.99", "saddle 2": "Si70 -6.10 8.96 12.47; O77 -5.40 10.27 13.28; O78 -2.40 10.77 13.56; Si85 -2.91 10.56 15.08; F144 -2.22 11.52 16.14; F145 -2.11 9.23 15.59; C146 -5.25 10.19 14.56; O147 -4.32 9.49 15.10; F148 -4.23 11.70 14.92; F149 -6.27 10.48 15.29", "the path's end": "Si70 -6.06 8.93 12.43; O77 -5.20 10.21 13.02; O78 -2.58 11.28 14.03; Si85 -2.51 11.02 15.62; F144 -1.26 11.75 16.26; F145 -2.27 9.48 15.92; C146 -5.08 10.38 14.32; O147 -4.73 9.57 15.13; F148 -3.66 11.57 16.50; F149 -5.33 11.62 14.64"}, "run_times": ["search for the lowest product with the learned potential PET-MAD and D3(BJ) (149 atoms): 1,014 s on 16 vCPUs (AMD EPYC).", "search for the step's paths with the learned potential PET-MAD and D3(BJ) (149 atoms): 3,708 s on 16 vCPUs (Intel Xeon).", "starts for a second search with the learned potential PET-MAD and D3(BJ) (149 atoms): 620 s on 8 vCPUs (AMD EPYC).", "searches for saddles and their ends with a learned potential, and not DFT (149 atoms): 51 s on one shared H100.", "single points on a second search's paths with the learned potential PET-MAD and D3(BJ) (149 atoms): 74 s on 4 vCPUs (AMD EPYC).", "first guesses at the step's saddles with the learned potential PET-MAD and D3(BJ) (149 atoms): 494 s on 16 vCPUs (AMD EPYC).", "relaxations with a learned potential, and not DFT (149 atoms): 68 s on one shared H100.", "checks of the proposed structures with the learned potential PET-MAD and D3(BJ) (149 atoms): 30 s on 8 vCPUs (AMD EPYC).", "single points of a molecule or a capped cluster in HSE06-D3(BJ), ωB97M-V, r²SCAN+rVV10, in a triple-zeta basis, in PySCF, 6 runs (4 to 14 atoms): 21 to 145 s each on 8 vCPUs (AMD EPYC, Intel Xeon).", "CCSD(T) of a molecule or a capped cluster in a triple-zeta basis, with MP2 in a quadruple-zeta one, in PySCF, 2 runs (4 to 10 atoms): 21 to 93 s each on 8 vCPUs (AMD EPYC, Intel Xeon).", "CCSD(T) of a molecule or a capped cluster in a triple-zeta basis, with MP2 in a quadruple-zeta one, in PySCF, 4 runs (14 atoms): 664 to 1,287 s each on 16 vCPUs (AMD EPYC, Intel Xeon)."]}